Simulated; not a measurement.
{"formula": "FeTaTe3", "space_group": "P2_1/m", "property": "lattice thermal conductivity", "of": {"temperature_K": 300}, "method": {"name": "the phonons' Boltzmann equation with three-phonon, four-phonon and isotope scattering but none by electrons or spins, and wave-like tunnelling between branches, on forces from r²SCAN+rVV10", "program": "The DFT code, phono3py 4.13 and FourPhonon 1.3, with our own scripts for the force constants", "known_error": "In our test of r²SCAN+rVV10 near 300 K on 14 crystals of layers or chains, and none of molecules, it was typically a factor of 1.4 from the measured value, and mostly too high. None of those was a metal or a magnet, or held hydrogen."}, "notes": ["The crystal is taken as perfectly ordered, and any mixing of its elements on one kind of site, as in a solid solution, would usually lower the conductivity, and greatly if their masses differ widely.", "The conductivity is a mean over directions, for the perfect lattice as it is at 0 K, whether or not that survives to this temperature.", "The force constants were fitted to the forces in 142 randomly displaced supercells, without the long-range forces of Born charges, for which the crystal's gap in r²SCAN+rVV10 is too narrow.", "Across weak bonds the value is the least sure: in three layered crystals, other random supercells moved it by 11 to 24%, and the ratio of the best direction to the worst by up to 37%.", "The forces are those of the antiferromagnetic state that was calculated, at 0 K. Heat that the spins carry is left out, and so is their scattering of phonons. That scattering would lower the lattice's part, above all where the spins are disordered. In our test at 300 K, MnF₂, MnO and MnTe, and NiO and Fe₂O₃ with a U, came out at 0.7 to 1.4 times their measured conductivities, but Cr₂O₃ at 3.4 times.", "The strongest bonds set the cubic forces' share, which says little of a loosely held atom.", "The carriers' medians are weighted by the heat that each mode carries, and that of the free path needn't be the product of the other two. These medians follow whichever modes still carry the heat, so more scattering can raise them.", "The carriers' speed along a direction is only its part that way, and the figures that name no direction are of the mean.", "Branches are counted from the lowest at each wavevector.", "The phonons' mesh has 1,071 wavevectors, and a listed mode's share of the heat is that of all its equivalent wavevectors together. The modes nearest Γ also stand for the longer waves that the mesh misses, so their shares, and those of the lowest frequencies, depend on the mesh.", "Tunnelling between branches is in the conductivity, and is left out of the shares of the heat and of the medians.", "The grains' walls are taken to scatter every phonon. The values by axis within one grain have the bulk crystal's tunnelling.", "As calculated, the crystal has no gap, or one of under 0.1 eV. Heat that electrons carry, which is most of a good metal's, is left out, and so is their scattering of phonons.", "An element's sites are numbered in the order in which the structure lists them.", "The heat capacity and the diffusivity too are the vibrations' alone.", "Wavevectors q are in the reciprocal axes of the conventional cell.", "The values leave out spin–orbit coupling.", "The remaining notes are on the crystal's structure and ground state.", "r²SCAN's large moments can open a gap in a chalcogenide or pnictide of Fe, Co or Ni that is really a metal, as FeSe is, though a real gap may also be over twice as wide.", "r²SCAN+rVV10 can choose the wrong magnetic order, or give one to a crystal that really has none."], "structure": {"cell": {"a": 7.625, "b": 3.692, "c": 10.415, "beta": 114.09}, "sites": [["Fe", "2e", 0.0342, 0.25, 0.402], ["Ta", "2e", 0.9607, 0.25, 0.8008], ["Te", "2e", 0.2285, 0.25, 0.6783], ["Te", "2e", 0.3239, 0.25, 0.3387], ["Te", "2e", 0.7865, 0.25, 0.0005]], "relaxed_in": "r²SCAN+rVV10", "starting_structure": "a calculated one from the Materials Project"}, "values": {"conductivity_W_per_m_K": 4.4, "conductivity_by_axis_W_per_m_K": {"a": 1.6, "b": 7.5, "c": 4.7}, "principal_conductivities_W_per_m_K": [1.0, 4.7, 7.5], "isotopically_pure_conductivity_W_per_m_K": 4.4, "conductivity_in_100_nm_grains_W_per_m_K": 2.7, "conductivity_by_axis_within_one_100_nm_grain_W_per_m_K": {"a": 0.82, "b": 5.1, "c": 2.6}, "frequency_below_which_heat_is_carried_in_100_nm_grains_cm-1": {"50%": 45, "90%": 84}, "percent_of_heat_by_the_lowest_three_branches_in_100_nm_grains": 62, "lattice_thermal_diffusivity_mm2_per_s": 2.9, "isochoric_heat_capacity_MJ_per_m3_K": 1.49, "heat_carriers": {"median_free_path_nm": 46, "median_speed_km_per_s": 1.6, "median_lifetime_ps": 26, "percent_of_heat_capacity_that_carries_half_the_heat": 2.1}, "heat_carriers_along_the_best_direction": {"median_speed_km_per_s": 1.3, "median_lifetime_ps": 19, "percent_of_heat_capacity_that_carries_half_the_heat": 2.6}, "heat_carriers_along_the_worst_direction": {"median_speed_km_per_s": 0.91, "median_lifetime_ps": 79, "percent_of_heat_capacity_that_carries_half_the_heat": 0.17}, "frequency_below_which_heat_is_carried_cm-1": {"50%": 35, "90%": 74}, "percent_of_heat_by_frequency_cm-1": {"0 to 10": 5, "10 to 20": 19, "20 to 30": 18, "30 to 40": 16, "40 to 50": 12, "50 to 60": 10, "60 to 70": 8, "70 to 80": 5, "80 to 90": 2, "90 to 100": 1, "over 100": 4}, "percent_of_heat_by_branch": {"1": 24, "2": 22, "3": 27, "4": 9, "5": 6, "6": 3, "7 to 30": 9}, "modes_that_carry_the_most_heat": [{"branch": 3, "at": "q = (0, 0, 1/7)", "equivalent_wavevectors": 2, "frequency_cm-1": 17, "speed_km_per_s": 3.6, "lifetime_ps": 140, "percent_of_heat": 2.1}, {"branch": 3, "at": "q = (1/9, 1/17, −1/9)", "equivalent_wavevectors": 4, "frequency_cm-1": 21, "speed_km_per_s": 3.0, "lifetime_ps": 69, "percent_of_heat": 1.4}, {"branch": 3, "at": "q = (0, 1/17, 0)", "equivalent_wavevectors": 2, "frequency_cm-1": 16, "speed_km_per_s": 3.0, "lifetime_ps": 110, "percent_of_heat": 1.4}, {"branch": 3, "at": "q = (1/9, 0, −1/9)", "equivalent_wavevectors": 2, "frequency_cm-1": 14, "speed_km_per_s": 3.3, "lifetime_ps": 100, "percent_of_heat": 1.4}, {"branch": 3, "at": "q = (0, 1/17, 1/7)", "equivalent_wavevectors": 4, "frequency_cm-1": 23, "speed_km_per_s": 3.2, "lifetime_ps": 56, "percent_of_heat": 1.3}, {"branch": 3, "at": "q = (1/9, 1/17, 2/63)", "equivalent_wavevectors": 4, "frequency_cm-1": 19, "speed_km_per_s": 2.6, "lifetime_ps": 83, "percent_of_heat": 1.3}, {"branch": 2, "at": "q = (0, 1/17, 0)", "equivalent_wavevectors": 2, "frequency_cm-1": 10, "speed_km_per_s": 2.0, "lifetime_ps": 200, "percent_of_heat": 1.1}, {"branch": 2, "at": "q = (1/9, 0, 2/63)", "equivalent_wavevectors": 2, "frequency_cm-1": 8, "speed_km_per_s": 1.8, "lifetime_ps": 250, "percent_of_heat": 1.1}], "heat_capacity_weighted_anharmonic_linewidth_percent_of_frequency": 1.1, "cubic_forces_at_classical_thermal_displacements_percent_of_harmonic": 18, "four_phonon_percent_of_heat_carrying_phonons_scattering": 4, "tunnelling_percent_of_conductivity": 1}, "ground_state": {"method": "r²SCAN+rVV10", "program": "dft", "energy_above_hull_meV_per_atom": 0, "magnetic_order": "antiferromagnetic"}, "notes_on_the_results": {"notes": ["The direction of the lowest principal value lies 1° from the normal to b and c.", "The conductivity would be 5% higher without four-phonon scattering, and 5% lower in the relaxation-time approximation.", "Our own correction for the longest sound waves, which phono3py's mesh samples poorly, gives 9% of the conductivity.", "By the fitted force constants, the lowest optical mode at Γ is 49 cm⁻¹, moving the atoms mostly along a, with 58% of its kinetic energy on Te (29% on Te2 and 20% on Te1) and 33% on Ta; and the lowest mode of the waves that double the cell, at q = (1/2, 0, 0), is 20 cm⁻¹, moving the atoms mostly along c, with 60% of its kinetic energy on Te (25% on Te1 and 22% on Te3), 30% on Ta and 10% on Fe. Under 40 cm⁻¹ the fit can be off by tens of cm⁻¹, and can hide a weak instability.", "A separate calculation of its harmonic spectrum, by frozen waves, found no imaginary mode at its own wavevectors."]}, "run_times": {"this_property": ["Drawing of randomly displaced supercells: 1 s on 4 vCPUs (Intel Xeon).", "r²SCAN+rVV10 single point, 146 runs (spin-polarised): from 44 s (30 atoms, 3×3×3 k-mesh) to 4.0 min (50 atoms, 40 k-points) on 16 vCPUs, summing to 3.8 h.", "phono3py and FourPhonon, phonon Boltzmann transport with three-phonon scattering and randomly sampled four-phonon processes, after a fit of force constants to given forces (10 atoms, 1,071 three-phonon q-points): 5.2 min on 16 vCPUs (Intel Xeon).", "Together these used 62 vCPU-hours."]}}